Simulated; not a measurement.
{"formula": "EuSbBS4", "space_group": "Pnma", "property": "electric field gradients and quadrupole couplings", "method": {"name": "r²SCAN", "program": "dft", "known_error": "In our tests on 74 crystals, none a known magnet or with a U, 83 quadrupole couplings lay typically 10% from the measured ones, but small ones can be far off, and in four salts with nearly degenerate d orbitals Fe's Mössbauer splittings were mostly 1.6 to 3 times too large."}, "notes": ["The gradients are for atoms at rest. Vzz is the tensor's principal value of largest size. A coupling is the size of eQVzz/h, for the isotope's tabulated quadrupole moment Q (Stone, IAEA, INDC(NDS)-0833, 2021). A site's number counts its element's sites in the structure's order.", "Spin–orbit coupling is left out, which can move the gradients at and beside Eu and Sb. In our tests it moved some heavy elements' by next to nothing, and Bi's in Bi₂Se₃ by over half.", "We haven't compared a gradient at Eu with measurement, so the known error doesn't cover it.", "The gradients are those of the magnetic state, whose order, uneven filling of the orbitals or slight distortion can give a site a gradient or an asymmetry that the structure's symmetry forbids. Where it makes a site's atoms differ, the largest is given. An NQR line leaves out the hyperfine field of that order, which would split it.", "The remaining notes are on the crystal's structure and ground state.", "r²SCAN can make the volume of a compound of divalent Eu 5% too small.", "r²SCAN puts europium's filled 4f states too high, so the real gap may be much wider than r²SCAN's.", "The ground state's two gaps alone don't show whether spin–orbit coupling has inverted the bands.", "With spin–orbit coupling a gap in r²SCAN is usually too narrow, unless the bands are inverted, so it needn't be nearer the real one than the gap without.", "r²SCAN can choose the wrong magnetic order, or give one to a crystal that really has none."], "caution": "Some of these results are doubtful; see the notes after them.", "values": {"sites": {"Eu": {"Vzz_1e21_V_per_m2": -4.08, "asymmetry": 0.69, "isotope": "151Eu", "quadrupole_coupling_size_MHz": 89.1, "highest_NQR_line_MHz": 24.8}, "Sb": {"Vzz_1e21_V_per_m2": -28.7, "asymmetry": 0.43, "Vzz_axis": "at 32° to its shortest bond (to S)", "isotope": "121Sb", "quadrupole_coupling_size_MHz": 376, "highest_NQR_line_MHz": 109}, "B": {"Vzz_1e21_V_per_m2": 2.45, "asymmetry": 0.04, "isotope": "11B", "quadrupole_coupling_size_MHz": 2.4, "highest_NQR_line_MHz": 1.2}, "S1": {"Vzz_1e21_V_per_m2": 6.86, "asymmetry": 0.27, "isotope": "33S", "quadrupole_coupling_size_MHz": 11.5, "highest_NQR_line_MHz": 5.82}, "S2": {"Vzz_1e21_V_per_m2": 14.5, "asymmetry": 0.13, "isotope": "33S", "quadrupole_coupling_size_MHz": 24.3, "highest_NQR_line_MHz": 12.2}, "S3": {"Vzz_1e21_V_per_m2": 7.74, "asymmetry": 0.97, "isotope": "33S", "quadrupole_coupling_size_MHz": 13.0, "highest_NQR_line_MHz": 7.45}}}, "structure": {"cell": {"a": 9.33, "b": 6.182, "c": 11.283}, "sites": [["Eu", "4c", 0.0056, 0.25, 0.166], ["Sb", "4c", 0.1922, 0.25, 0.5494], ["B", "4c", 0.3084, 0.25, 0.9517], ["S", "4c", 0.3157, 0.25, 0.1105], ["S", "4c", 0.444, 0.25, 0.5915], ["S", "8d", 0.1989, 0.0015, 0.3697]], "relaxed_in": "r²SCAN", "starting_structure": "a guess, made by putting other elements into another crystal's structure, and relaxing or resizing it with learned potentials"}, "ground_state": {"method": "r²SCAN", "program": "dft", "energy_above_hull_meV_per_atom": 4, "magnetic_order": "ferromagnetic"}, "notes_on_the_results": {"notes": ["By Löwdin's projections, Sb's p orbital along the axis of Vzz holds 0.96 electrons, and the two across it 0.72 each on average. These counts move charge from anions to cations, so they compare only between sites with like neighbours, and to about 0.03 electron. In our tests such counts followed large changes of a gradient, but not always those of about 10%.", "Where the asymmetry is near 1, Vzz's sign and axis say little."]}, "run_times": {"this_property": ["r²SCAN single point with electric field gradients (28 atoms, 64 k-points, spin-polarised): 2.0 min on 16 vCPUs (Intel Xeon).", "r²SCAN single point (28 atoms, 64 k-points, spin-polarised): 2.1 min on 16 vCPUs (Intel Xeon).", "Together these used 67 vCPU-minutes."]}}